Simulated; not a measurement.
{"step": "SiF3N(CH3)2* → N(CH3)2* + SiF3*", "face": "CoSi₂(110)", "about": "Part of a network of reactions for the thermal atomic layer deposition of CoSi2 on itself. The slab was cut from the crystal at rev-vdW-DF2's lattice (a = 5.349 Å), and is 7.6 Å thick, with its lowest 60% of atoms held and Co and Si outermost. In rev-vdW-DF2 its surface energy is 16% above that of the lowest face that was tried, (111), at chemical potentials midway between those of the film's equilibria with its two neighbouring solids. In rev-vdW-DF2's tests of this slab with Cl, CO and an adatom, a finer k-mesh than the energies' moved an energy of adsorption by up to 0.03 eV (1.8%), a wider cell (where the site was the same) by 0.02 eV (1.3%), and more held layers by 0.03 eV (1.8%), where the percentages are of those energies' mean size.", "method": "Plane-wave PAW DFT in our DFT code. rev-vdW-DF2 made the structures and vibrations, from starts that learned potentials proposed, and r²SCAN+rVV10, optB88-vdW and RPBE are single points on those structures. optB88-vdW is close kin to rev-vdW-DF2, so their agreement shows little, and RPBE has no dispersion, so it binds large fragments too weakly. A star marks what is adsorbed. Each fragment is alone in its cell on a clean face, where a film that grows is crowded and rough. Energies are electronic, with no zero-point energy unless they say so. The slab is Co30Si60, with its lowest 54 atoms held, in a cell of 1.21 nm² by 25 Å, with a dipole correction. Its k-mesh is 2×2 shifted for structures and 3×3 shifted for energies, which are extrapolated from a Gaussian smearing of 0.2 eV. Each energy had a search for lower electronic states. rev-vdW-DF2's also tested for a magnet, and the other methods have spin only where it found one. Wavenumbers are with the slab held still, so by the reduced mass the stretch of a bond to one of its atoms is too low, by up to about half where that atom is much the lighter. Reactants and products are each at their lowest found, and apart, from runs that aren't among those timed here. For a metal complex that any cycle doses, a whole silane, H2, O2, O3 and N2O, that is only among the forms in which it lands from the gas. Free molecules and solids were relaxed in rev-vdW-DF2 too, in cells and meshes of their own, and each method has one cutoff for them and the slab. Atoms count as bonded within 1.22 times the sum of their covalent radii plus 0.1 Å, and hollows of different stacking aren't told apart.", "search": "The learned potential PET-MAD began 18 scans and 40 guesses with the bonds half made, and refined the lowest, which it also tried at 24 other places. Another learned potential climbed from 32 copies of the lowest tops. DFT tried 4 of the lowest paths, and a lower one may exist. Moves between sites and conformers are taken to be faster than the step. One calculator jumped between all these structures, which is the likely cause of any warning on its trajectory's energy.", "known_errors": ["Against 15 barriers of small molecules on Ru, Rh, Ir and NiAl, derived from measurements (three are those of functionals that match molecular beams, one of them RPBE), the mean absolute error was 0.41 eV (46% of the mean size) in rev-vdW-DF2, 0.50 (55%) in r²SCAN+rVV10, 0.35 (39%) in optB88-vdW and 0.16 (18%) in RPBE. On average rev-vdW-DF2 put the 7 from the gas 0.56 eV (77%) too low, the 5 splittings on the surface 0.29 eV (31%) too low and the 3 recombinations 0.28 eV (22%) too high. In rev-vdW-DF2, 29 differences between them of over 0.2 eV (0.87 on average) were 58% off, and 86% had the right sign. So rev-vdW-DF2 missed our pass mark (0.2 eV and 25%, with differences under 50% off and 85% right in sign). RPBE met it. Trends between faces are barely tested. No measured case had a halogen, a precursor or a large ligand, or was on Mo or a silicide.", "A random 162 steps were searched again on PET-MAD alone, about three times as hard and from another seed. In rev-vdW-DF2 its top was over 0.1 eV lower (about 14% of a typical barrier) in 24, and that much higher in 11. Only 10 of the lower ones were converged saddles that lead to the products, and those were at most 0.5 eV lower.", "As a test of the program alone, VASP made r²SCAN+rVV10 single points on the same structures for 1099 steps of smaller fragments without spin. Its barriers differed from our DFT code's by a mean 0.004 eV (0.6% of their mean size), and by at most 0.03."], "outcome": "The top is a saddle that was converged on DFT's forces, with a negative curvature along its mode. DFT relaxations from its two sides gave the structures before and after it. Those could stop at 0.05 eV/Å, so either may be a shelf and no true minimum.", "top_above_the_reactants_eV": {"rev-vdW-DF2": 0.67, "r²SCAN+rVV10": 0.68, "optB88-vdW": 0.76, "RPBE": 0.93, "range": "0.26 eV, 34% of their mean size (0.09 eV without RPBE)"}, "top_above_the_free_molecule_eV": {"rev-vdW-DF2": 0.09, "r²SCAN+rVV10": -0.06, "optB88-vdW": 0.07, "RPBE": 1.33, "range": "1.39 eV, 359% of their mean size (0.15 eV without RPBE)", "signs": "differ"}, "reaction_energy_eV": {"rev-vdW-DF2": -0.8, "r²SCAN+rVV10": -0.88, "optB88-vdW": -0.7, "RPBE": -0.58, "range": "0.30 eV, 41% of their mean size (0.18 eV without RPBE)", "signs": "agree"}, "rates": {"about": "By transition-state theory, at kT/h over the highest in free energy of the top and the two sides, with no tunnelling, diffusion or count of equivalent paths. Where two fragments meet, a constant is per site, and is to be multiplied by both coverages. The adsorbate's atoms vibrate harmonically on a rigid slab, with imaginary modes and those under 50 cm⁻¹ raised to that, which understates the entropy of what is loosely bound.", "°C": [200, 300, 400], "forward": {"rev-vdW-DF2_zero_point_change_to_the_top_eV": -0.03, "rev-vdW-DF2_prefactor_over_the_top_at_300_°C_per_s": "1.2e+12", "log10_rate_constant_per_s": {"rev-vdW-DF2": [5.2, 6.4, 7.2], "r²SCAN+rVV10": [5.1, 6.3, 7.2], "optB88-vdW": [4.2, 5.6, 6.6], "RPBE": [2.4, 4.1, 5.3], "range": [2.8, 2.3, 1.9], "range_without_RPBE": [1.0, 0.8, 0.6]}}, "backward": {"rev-vdW-DF2_zero_point_change_to_the_top_eV": 0.02, "rev-vdW-DF2_prefactor_over_the_top_at_300_°C_per_s": "9.7e+11", "log10_rate_constant_per_s": {"rev-vdW-DF2": [-3.9, -1.1, 0.8], "r²SCAN+rVV10": [-4.8, -1.9, 0.2], "optB88-vdW": [-3.8, -1.0, 0.9], "RPBE": [-4.4, -1.5, 0.5], "range": [1.0, 0.9, 0.7], "range_without_RPBE": [1.0, 0.9, 0.7]}}, "from_the_gas": {"about": "Of an ideal gas that is trapped at every collision, and then either leaves or takes this step, on 15 sites a nm².", "collisions_per_site_and_s_at_10_Pa": [7100.0, 6500.0, 6000.0], "log10_chance_per_collision": {"rev-vdW-DF2": [-7.2, -6.9, -6.6], "r²SCAN+rVV10": [-5.6, -5.5, -5.5], "optB88-vdW": [-7.0, -6.7, -6.5], "RPBE": [-20.5, -17.8, -15.9], "range": [14.9, 12.3, 10.4], "range_without_RPBE": [1.6, 1.4, 1.1]}}}, "in_rev-vdW-DF2": {"apart": {"SiF3N(CH3)2*": "no bond to the slab", "N(CH3)2*": "N to 2 Si", "SiF3*": "Si to 1 Co"}, "along_the_path": {"before": {"eV_against_the_top_on_the_structures_mesh": -0.53, "parting_N5–Si10_Å": 1.69, "bonded": "no bond to the slab"}, "top": {"eV_against_the_top_on_the_structures_mesh": 0.0, "parting_N5–Si10_Å": 1.91, "bonded": "N to 1 Si; Si to 1 Co"}, "after": {"eV_against_the_top_on_the_structures_mesh": -1.61, "parting_N5–Si10_Å": 3.91, "bonded": "N to 2 Si; Si to 1 Co"}}, "at_the_top": {"bonds_to_the_slab_Å": {"N5–Si(s)": [2.0], "Si10–Co(s)": [2.81]}, "own_bonds_Å": {"C1–N5": 1.5, "N5–C6": 1.5, "N5–Si10": 1.91, "Si10–F11": 1.6, "Si10–F12": 1.62, "Si10–F13": 1.61}, "bader_charge_e": -0.37, "bader_charges_e": {"C1": 0.26, "N5": -1.47, "C6": 0.25, "Si10": 2.94, "F11": -0.86, "F12": -0.84, "F13": -0.87}, "work_function_eV": {"clean": 5.09, "with_it": 4.88}, "d_band_centre_of_the_bonded_atoms_when_clean_eV": -1.17, "largest_move_of_a_slab_atom_Å": 0.24, "wavenumbers_cm-1": "92i 33 57 83 87 123 164 210 233 243 278 283 290 331 357 414 482 549 756 808 836 878 975 1069 1083 1146 1189 1375 1400 1411 1430 1432 1450 2931 2933 3005 3012 3030 3036", "structure_Å": "C1 0.00 0.00 2.77; H2 -0.71 -0.76 2.41; H3 -0.09 0.11 3.86; H4 1.02 -0.31 2.51; N5 -0.32 1.30 2.11; C6 -1.69 1.72 2.54; H7 -1.97 2.66 2.04; H8 -2.41 0.94 2.27; H9 -1.70 1.86 3.63; Si10 0.90 2.66 2.65; F11 2.32 1.93 2.79; F12 0.38 2.60 4.19; F13 1.10 4.26 2.62; Si(s) -0.01 1.30 0.13; Co(s) 0.55 3.55 0.02"}}, "notes": ["SiF3N(CH3)2* is taken as it lands from the gas, with no full bond from its Si to the slab. A form with one may be much lower, and may be the one in which it lands on another face.", "In RPBE the reactant lies above the free molecule at this structure, so that method's rates here mean little."], "run_times": ["a search for a fragment's poses with the learned potential PET-MAD (103 atoms): 1,167 s on 16 vCPUs (AMD EPYC).", "a search for a step's saddles with the learned potential PET-MAD, 2 runs (103 atoms): 2,341 to 2,508 s each on 16 vCPUs (AMD EPYC, Intel Xeon).", "rev-vdW-DF2 search for a saddle and its ends in our DFT code, with the learned potential PET-MAD choosing the steps, 3 runs (103 atoms): 533 to 2,066 s each on 16 vCPUs (AMD EPYC, Intel Xeon).", "rev-vdW-DF2 relaxation of a slab in our DFT code (90 atoms): 25 s on 16 vCPUs (AMD EPYC).", "rev-vdW-DF2 single point on a slab in our DFT code, with a search for lower electronic states, 3 runs (90 to 103 atoms): 59 to 470 s each on 16 vCPUs (AMD EPYC, Intel Xeon).", "r²SCAN+rVV10 single point on a slab in our DFT code, with a search for lower electronic states, 2 runs (90 to 103 atoms): 124 to 132 s each on 16 vCPUs (AMD EPYC).", "optB88-vdW single point on a slab in our DFT code, with a search for lower electronic states, 2 runs (90 to 103 atoms): 86 to 154 s each on 16 vCPUs (Intel Xeon).", "RPBE single point on a slab in our DFT code, with a search for lower electronic states, 2 runs (90 to 103 atoms): 38 to 66 s each on 16 vCPUs (AMD EPYC).", "searches for saddles and their ends with a learned potential, and not DFT (103 atoms): 17 s on one shared H100.", "rev-vdW-DF2 force constants of an adsorbate by finite differences in our DFT code, 3 runs (103 atoms): 382 to 434 s each on 16 vCPUs (AMD EPYC)."]}